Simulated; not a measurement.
{"formula": "RhAsP", "space_group": "P2_1", "property": "band gap", "method": {"name": "HSE06, without phonons or spin–orbit coupling, but for the values that name the coupling", "program": "dft", "known_error": "In our tests on 13 compounds of Ru, Rh or Os without moments, to which it gave under 2.3 eV, HSE06's gap was always wider than the measured one, by 0.35 eV on average."}, "notes": ["HSE06's band edges were sought on its k-mesh, at points where the ground state's bands lie at or near their edges, and where its own levels pointed to a narrower gap. So a place that symmetry doesn't fix is usually taken from those bands, and is only rough.", "Coordinates of k are in the reciprocal axes of the conventional cell."], "caution": "The crystal's structure or ground state is in some doubt; see the notes after the results.", "values": {"band_gap_eV": 0.86, "gap_type": "indirect", "valence_top_at": "zone-boundary point k = (0.5, 0, 0)", "conduction_bottom_at": "near k = (0.03, 0, 0.14)", "least_direct_gap_eV": 0.93, "least_direct_gap_at": "zone-boundary point k = (0.5, 0, 0)", "band_gap_with_spin_orbit_eV": 0.86}, "structure": {"cell": {"a": 5.934, "b": 5.954, "c": 6.023, "beta": 113.5}, "sites": [["Rh", "2a", 0.22, 0, 0.4701], ["Rh", "2a", 0.2364, 0.5025, 0.9526], ["As", "2a", 0.1641, 0.8805, 0.0642], ["As", "2a", 0.3391, 0.3814, 0.3849], ["P", "2a", 0.1619, 0.6327, 0.5682], ["P", "2a", 0.3443, 0.129, 0.8802]], "relaxed_in": "r²SCAN", "starting_structure": "a calculated one from the Alexandria database"}, "ground_state": {"method": "r²SCAN", "program": "dft", "energy_above_hull_meV_per_atom": 12, "band_gap_eV": 0.53, "magnetic_order": "none"}, "notes_on_the_results": {"notes": ["Spin–orbit coupling doesn't change the gap in r²SCAN on this structure, and so is taken not to change HSE06's.", "The remaining notes are on the crystal's structure and ground state.", "Learned potentials relaxed some other structures of this formula and put them higher, and DFT didn't calculate them, so one may still be lower."]}, "run_times": {"this_property": ["HSE06 single point with band energies (12 atoms, 80 k-points, bands at 9 k-points): 42 s on 16 vCPUs (AMD EPYC).", "r²SCAN+SOC single point with band energies (12 atoms, 72 k-points, with a search for the band edges over many further k-points): 48 s on 16 vCPUs (AMD EPYC).", "Together these used 24 vCPU-minutes.", "Of these, the runs added for a study of the band edges with spin–orbit coupling (methods run: r²SCAN+SOC) used 13 vCPU-minutes.", "A calculation may also rest on runs that weren't added for it."]}}